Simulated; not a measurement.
{"formula": "LaNi4As3", "space_group": "P4/mmm", "property": "relaxed structure and formation energy", "method": {"name": "r²SCAN", "program": "dft", "known_error": "On compounds other than oxides and halides in our tests, it missed measured formation enthalpies by 0.06 eV per atom and volumes by 1.6% on average. Its competing phases and elements may have used any of our builds. Put on one zero, their energies agreed within 0.13 meV per atom in nine of ten, but about one magnetic run in fifty ended in another state."}, "notes": ["A learned potential took the relaxation's first steps, and DFT finished it. No distortion of lower symmetry was looked for, except any that an order of spins or orbitals brings, so the crystal may be unstable against one.", "The hull is built from a list of measured and predicted phases of these elements, in the same method. Most of those were relaxed by a learned potential and then loosely by DFT, which in a few left the potential's cell as it was.", "In our tests the cohesive energies of 22 transition metals missed by 0.4 eV per atom on average, and a compound carries its elements' errors in proportion.", "The states at the Fermi level are averaged over about 0.1 eV.", "A label such as As1 counts that element's sites, in the structure's order.", "The formation energy is relative to double hcp La, ferromagnetic fcc Ni and black As (not its usual form).", "Our list of phases has no other structure of this formula, so none was compared."], "structure": {"cell": {"a": 3.991, "c": 8.007}, "sites": [["La", "1a", 0, 0, 0], ["Ni", "4i", 0, 0.5, 0.3388], ["As", "1b", 0, 0, 0.5], ["As", "2h", 0.5, 0.5, 0.1866]], "relaxed_in": "r²SCAN", "before_relaxation": {"source": "a calculated one from the Alexandria database", "space_group": "P4/mmm", "cell": {"a": 4.069, "c": 7.76}, "sites": [["La", "1a", 0, 0, 0], ["Ni", "4i", 0, 0.5, 0.3325], ["As", "1b", 0, 0, 0.5], ["As", "2h", 0.5, 0.5, 0.1772]]}}, "values": {"formation_energy_eV_per_atom": -0.604, "energy_above_hull_meV_per_atom": 81, "cohesive_energy_eV_per_atom": 4.5, "band_gap_eV": 0.0, "states_at_fermi_level_per_eV_per_atom": 0.77, "unenhanced_sommerfeld_coefficient_mJ_per_K2_per_mol_of_atoms": 1.81, "density_g_per_cm3": 7.79, "volume_Å3_per_atom": 15.94, "magnetic_order": "none", "dimensions_of_bonding": 3, "is_polar": false, "nearest_neighbours_Å": {"Ni–As": 2.34, "La–As": 3.19}, "neighbours": {"La": "8 As at 3.19 Å, 8 Ni at 3.37 Å and 4 La at 3.99 Å [distorted LaAs₈ cube; 2 more As at 4.00 Å]", "Ni": "4 As (2 at 2.34 and 2 at 2.38 Å), 5 Ni (1 at 2.58 and 4 at 2.82 Å) and 2 La at 3.37 Å [NiAs₄ tetrahedron, angles 106 to 117°]", "As1": "8 Ni at 2.38 Å", "As2": "4 Ni at 2.34 Å and 4 La at 3.19 Å"}, "lowest_mixture_of_other_formulas": [{"formula": "LaNi5As3", "space_group": "Cmcm", "share_of_atoms": 0.433, "formation_energy_eV_per_atom": -0.63, "structure_is_by_analogy": true}, {"formula": "LaNi2As2", "space_group": "P4/nmm", "share_of_atoms": 0.385, "formation_energy_eV_per_atom": -0.926, "structure_is_from": "the Materials Project"}, {"formula": "Ni11As8", "space_group": "P4_12_12", "share_of_atoms": 0.183, "formation_energy_eV_per_atom": -0.309, "structure_is_from": "the Materials Project"}], "energy_above_that_mixture_meV_per_atom": 81}, "notes_on_the_results": {"notes": ["Through its 8 As, La shares faces with 4 La, edges with 4 La and 8 Ni, and corners with 16 Ni. Through its 4 As, Ni shares edges with 2 La and 5 Ni, and corners with 4 La and 10 Ni (Ni–As–Ni 107 to 180°).", "The LaNi₅As₃ in the mixture lies 20 meV per atom below a measured form, which is in space group Pnma (COD 7222508).", "No lower state came from starting with parallel or opposed spins."]}, "run_times": {"relaxation_and_ground_state": ["The learned potential PET-OMat, first guess at the structure, which DFT may not use (8 atoms): 13 s on 4 vCPUs (AMD EPYC).", "r²SCAN single point, 10 runs (8 atoms): from 11 s (294 k-points, light settings) to 28 s (294 k-points, spin-polarised, light settings) on 4 vCPUs (Intel Xeon), summing to 3.2 min.", "r²SCAN single point, 2 runs (16 atoms, spin-polarised, light settings): 8 s (147 k-points) and 9 s (196 k-points) on 16 vCPUs (AMD EPYC).", "r²SCAN relaxation (8 atoms, 294 k-points, 9 steps): 30 s on 4 vCPUs (Intel Xeon).", "r²SCAN single point with band energies (8 atoms, 384 k-points, bands at 164 k-points): 17 s on 4 vCPUs (Intel Xeon).", "Together these used 22 vCPU-minutes."]}}